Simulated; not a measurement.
{"molecule": "FeH(CO)", "what": "How carbonylhydridoiron ionises, takes up an electron and breaks into ions, in the gas", "formula": "CHFeO", "ligands": {"CO": "carbonyl"}, "about": "Each species is calculated as one molecule in vacuum, in its lowest form found. Molecules are chosen to fill series, and some have never been made.", "series": ["The ions of MH(CO), in the gas", "The ions of Fe(CO)X, in the gas", "The ions of FeHₙ(CO), in the gas", "The ions of FeH(CO)ₙ, in the gas", "Ions by the loss of H from MH(CO), in the gas", "Ions by the loss of X from Fe(CO)X, in the gas", "Ions by the loss of H from FeH(CO)ₙ, in the gas", "Ions by the loss of CO from MH(CO), in the gas", "Ions by the loss of CO from Fe(CO)X, in the gas", "Ions by the loss of CO from FeHₙ(CO), in the gas", "Ions by the loss of CO from FeH(CO)ₙ, in the gas"], "method": {"program": "PySCF 2.15.1, with density fitting. Our own code converges most of its orbitals, by direct minimisation, moves the atoms, and does some of its sums in a faster order.", "structures": "Relaxed in ωB97X-D3(BJ) and def2-TZVP (def2-SVP on C and H past 12 atoms), with core potentials beyond Kr, and with diffuse s and p functions for an anion. Differences of its forces gave the harmonic vibrations. Hirshfeld's charges and spins rest on spherical, spin-restricted Hartree–Fock atoms in their ground configurations, with fractional fillings.", "search": "A neutral's shapes, conformers and spins were searched with the learned potential OrbMol-v2, and then with DFT. Each ion was relaxed in its likely spins, first in def2-SVP, from the neutral's structure, from forms that the potential proposed and, with up to 8 atoms, from stretched and bent ones. It's the lowest form that any start reached, even if its bonds changed. Other isomers weren't searched for, and may lie lower.", "energies": "Differences of single points on those structures, with all electrons and scalar relativity (X2C), in x2c-TZVPPall with diffuse s, p and d functions (on H, x2c-TZVPall with a diffuse s). Each electronic state is the lowest found in ωB97X-D3(BJ), and the other methods start from it. Open shells are unrestricted, and so is a singlet where that was found to lower it. The main method is ωB97M-V, whose VV10 term is added after convergence, and B2GP-PLYP is a double hybrid. Each species has the spin that is lowest in ωB97M-V, unless all three other functionals put another lower. PBE0, and r²SCAN more so, tend to spread a hole or an extra electron too widely, which makes such ions too stable. An anion counts only if it holds its electron, in ωB97M-V and at its own structure, since the energy of one that doesn't depends on the basis.", "CCSD(T)": "On BHandHLYP's determinant of the same state, in x2c-QZVPPall with diffuse s to f functions (on H, x2c-TZVPPall with diffuse s and p). The empty orbitals are cut to the natural ones with fillings over about 10⁻⁴, and MP2 adds the rest. The valence is correlated, with the outer core of groups 1 to 12 and the filled d shell of groups 13 and 14. It isn't extrapolated to a complete basis.", "shared_terms": "Every method's value includes the same spin–orbit shift, from two-component X2C with Boettger's screening, in a split-valence basis, with 30% exact and 70% non-collinear Slater exchange, whose spin part is scaled where a transition metal's spin would otherwise change. In tests that scaling itself lowered a state by up to 0.14 eV (2% of an ionisation energy), and which states had it isn't recorded. The shift can also miss much of a degenerate level's lowering, which matters most in small radicals of heavy metals. Adiabatic values and thresholds are for 0 K, with the same unscaled zero-point energies. Vertical ones have none. An affinity is positive where the anion lies below the neutral.", "neutrals_whose_search_was_refined_in_PBE0-D3(BJ)_in_dft": ["CO"]}, "checks_against_measurements": ["On 24 measured vertical ionisation energies of transition metals' compounds (d⁰ and d¹⁰ halides and oxides, metallocenes and two carbonyls), ωB97M-V is off by a mean of 0.22 eV (2.3%), which passes the limit of 5% that was set beforehand, as do its trends. It had no case like this one, so this counts as unchecked.", "On 23 measured adiabatic ionisation energies of transition metals' compounds (small oxides, carbonyls, Cp compounds and three monofluorides), ωB97M-V is off by a mean of 0.22 eV (2.9%), which passes the limit of 5% that was set beforehand, as do its trends. It had no case like this one, so this counts as unchecked.", "On 36 measured adiabatic electron affinities of transition metals' compounds (mostly oxides and carbonyls, with only two halides), ωB97M-V is off by a mean of 0.20 eV (9.8%), which passes the limit of 12% that was set beforehand, as do its trends. It had no case like this one, so this counts as unchecked.", "On 14 measured vertical detachment energies (two thirds of them of metal halides' closed-shell anions), ωB97M-V is off by a mean of 0.13 eV (2.7%), but that is too few to judge. It gave no value for 1 more. Its mean signed error is -2.0%, and its largest is 0.22 eV. Its differences between related molecules are 17% off, and 5 of the 5 that are clearly not zero have the right sign. The other methods' mean errors are PBE0-D3(BJ) 11.1% on 14, r²SCAN-D4 15.0% on 14, B2GP-PLYP-D3(BJ) 5.4% on 14, CCSD(T) 1.2% on 14.", "On 16 measured thresholds of dissociative ionisation (of halomethanes, three hydrides and three carbonyls), ωB97M-V is off by a mean of 0.25 eV (2.1%), which passes the limit of 3% that was set beforehand, as do its trends. It had no case like this one, so this counts as unchecked.", "Vertical affinities and the other thresholds have no check of their own."], "check_of_the_search": "120 of these molecules, of up to 25 atoms, were drawn at random and calculated again from other starts, with twice the search. Of 63 main-group ones, 59 kept their ionisation energies and adiabatic affinity within 0.05 eV (about 0.5% of an ionisation energy), and in 1 a value changed by over 0.2 eV or only one search found the ion. Of 57 with a transition metal, 54 kept their ionisation energies and adiabatic affinity within 0.05 eV (about 0.5% of an ionisation energy), and in none a value changed by over 0.2 eV or only one search found the ion.", "check_in_a_second_code": "Psi4 1.11 repeated ωB97M-V's single points for 56 small molecules drawn at random, from its own first guess and with no search for the electronic state. Of 99 adiabatic ionisation energies and affinities, 88 agree within 0.02 eV (about 0.2% of an ionisation energy, or 1% of an affinity), and 9 differ by over 0.1 eV. In 8 of those Psi4's total energies are the higher, as they would be if it stopped in a higher state. The median difference is 0.3 meV. ", "doubts": ["Some of these results are doubtful; see the notes after them."], "ionisation": {"vertical_ionisation_energy": {"eV": {"ωB97M-V": 8.49, "PBE0-D3(BJ)": 8.54, "r²SCAN-D4": 8.85, "B2GP-PLYP-D3(BJ)": 8.68, "CCSD(T)": 8.4}, "agreement": "They agree on its sign, and span 0.45 eV (5% of ωB97M-V's).", "of_which_eV": {"spin–orbit": 0.0}}, "adiabatic_ionisation_energy": {"eV": {"ωB97M-V": 7.65, "PBE0-D3(BJ)": 7.89, "r²SCAN-D4": 8.33, "B2GP-PLYP-D3(BJ)": 8.0, "CCSD(T)": 7.78}, "agreement": "They agree on its sign, and span 0.68 eV (9% of ωB97M-V's).", "of_which_eV": {"zero-point": -0.03, "spin–orbit": 0.0}}, "the_ion's_relaxation_from_the_neutral's_structure_in_ωB97M-V_eV": -0.81, "the_orbital_that_is_emptied_in_ωB97M-V": {"percent_on": {"Fe 3d": 81, "C 2p": 9, "O 2p": 8}, "rms_radius_Å": 1.2, "without_that_electron_it_is_a": "quintet"}}, "attachment": {"vertical_electron_affinity": {"eV": {"ωB97M-V": 0.69, "PBE0-D3(BJ)": 0.62, "r²SCAN-D4": 0.74, "B2GP-PLYP-D3(BJ)": 0.19, "CCSD(T)": 0.77}, "agreement": "They agree on its sign, and span 0.58 eV (84% of ωB97M-V's).", "of_which_eV": {"spin–orbit": 0.0}}, "adiabatic_electron_affinity": {"eV": {"ωB97M-V": 0.84, "PBE0-D3(BJ)": 0.8, "r²SCAN-D4": 0.89, "B2GP-PLYP-D3(BJ)": 0.23, "CCSD(T)": 1.07}, "agreement": "They agree on its sign, and span 0.84 eV (100% of ωB97M-V's).", "of_which_eV": {"zero-point": 0.01, "spin–orbit": 0.0}}, "anion's_vertical_detachment_energy": {"eV": {"ωB97M-V": 1.04, "PBE0-D3(BJ)": 0.94, "r²SCAN-D4": 0.98, "B2GP-PLYP-D3(BJ)": 0.39, "CCSD(T)": 1.15}, "agreement": "They agree on its sign, and span 0.76 eV (73% of ωB97M-V's).", "of_which_eV": {"spin–orbit": 0.0}}, "the_ion's_relaxation_from_the_neutral's_structure_in_ωB97M-V_eV": -0.14, "the_extra_electron's_orbital_in_the_relaxed_anion_in_ωB97M-V": {"percent_on": {"Fe 3d": 58, "Fe 4s": 37}, "rms_radius_Å": 1.6, "without_that_electron_it_is_a": "quartet"}}, "breaking": {"a_threshold_is": "The least energy that an electron has to bring, for two parts at rest in their lowest forms. An ion can appear later than that, since no barrier or rate of breaking is calculated, and attachment happens only at the molecule's resonances, which aren't calculated either. A negative threshold means that the step gives out energy. To break a bond into neutrals or an ion pair, an electron usually has to excite the molecule first, which can take several eV more than the energy given. Only the breaks that are listed were calculated, and another, such as one within a ligand or the loss of H2 or HX, may need less.", "breaks": [{"parts": [{"species": "Fe(CO)", "name": "carbonyliron", "spins": {"Fe(CO)": "quintet", "Fe(CO)⁺": "quartet", "Fe(CO)⁻": "quartet"}, "in_ωB97M-V_eV": {"adiabatic ionisation energy": 6.3, "adiabatic electron affinity": 0.97}}, {"species": "H", "name": "hydrogen atom", "spins": {"H": "doublet", "H⁺": "singlet", "H⁻": "singlet"}, "in_ωB97M-V_eV": {"adiabatic ionisation energy": 13.45, "adiabatic electron affinity": 0.76}}], "thresholds": [{"bond dissociation energy at 0 K": "FeH(CO) → Fe(CO) + H", "eV": {"ωB97M-V": 3.28, "PBE0-D3(BJ)": 3.05, "r²SCAN-D4": 3.11, "B2GP-PLYP-D3(BJ)": 3.14, "CCSD(T)": 3.23}, "agreement": "They agree on its sign, and span 0.23 eV (7% of ωB97M-V's).", "of_which_eV": {"zero-point": -0.18, "spin–orbit": 0.0}}, {"dissociative ionisation": "e⁻ + FeH(CO) → Fe(CO)⁺ + H + 2 e⁻", "eV": {"ωB97M-V": 9.58, "PBE0-D3(BJ)": 9.76, "r²SCAN-D4": 10.17, "B2GP-PLYP-D3(BJ)": 9.75, "CCSD(T)": 9.92}, "agreement": "They agree on its sign, and span 0.59 eV (6% of ωB97M-V's).", "of_which_eV": {"zero-point": -0.16, "spin–orbit": 0.0}, "dissociation_energy_of_FeH(CO)⁺_into_these_in_ωB97M-V_eV": 1.93}, {"dissociative ionisation": "e⁻ + FeH(CO) → Fe(CO) + H⁺ + 2 e⁻", "eV": {"ωB97M-V": 16.73, "PBE0-D3(BJ)": 16.69, "r²SCAN-D4": 16.72, "B2GP-PLYP-D3(BJ)": 16.72, "CCSD(T)": 16.83}, "agreement": "They agree on its sign, and span 0.14 eV (1% of ωB97M-V's).", "of_which_eV": {"zero-point": -0.18, "spin–orbit": 0.0}, "dissociation_energy_of_FeH(CO)⁺_into_these_in_ωB97M-V_eV": 9.08}, {"dissociative attachment": "e⁻ + FeH(CO) → Fe(CO)⁻ + H", "eV": {"ωB97M-V": 2.31, "PBE0-D3(BJ)": 2.21, "r²SCAN-D4": 2.22, "B2GP-PLYP-D3(BJ)": 2.42, "CCSD(T)": 2.03}, "agreement": "They agree on its sign, and span 0.39 eV (17% of ωB97M-V's).", "of_which_eV": {"zero-point": -0.18, "spin–orbit": 0.0}, "dissociation_energy_of_FeH(CO)⁻_into_these_in_ωB97M-V_eV": 3.15}, {"dissociative attachment": "e⁻ + FeH(CO) → Fe(CO) + H⁻", "eV": {"ωB97M-V": 2.51, "PBE0-D3(BJ)": 2.47, "r²SCAN-D4": 2.43, "B2GP-PLYP-D3(BJ)": 2.64, "CCSD(T)": 2.51}, "agreement": "They agree on its sign, and span 0.21 eV (8% of ωB97M-V's).", "of_which_eV": {"zero-point": -0.18, "spin–orbit": 0.0}, "dissociation_energy_of_FeH(CO)⁻_into_these_in_ωB97M-V_eV": 3.36}, {"ion pair": "e⁻ + FeH(CO) → Fe(CO)⁺ + H⁻ + e⁻", "eV": {"ωB97M-V": 8.81, "PBE0-D3(BJ)": 9.18, "r²SCAN-D4": 9.49, "B2GP-PLYP-D3(BJ)": 9.24, "CCSD(T)": 9.2}, "agreement": "They agree on its sign, and span 0.68 eV (8% of ωB97M-V's).", "of_which_eV": {"zero-point": -0.16, "spin–orbit": 0.0}}]}, {"parts": [{"species": "FeH", "name": "iron monohydride", "spins": {"FeH": "quartet", "FeH⁺": "quintet", "FeH⁻": "quintet"}, "in_ωB97M-V_eV": {"adiabatic ionisation energy": 7.62, "adiabatic electron affinity": 0.69}}, {"species": "CO", "name": "carbon monoxide", "spins": {"CO": "singlet", "CO⁺": "doublet"}, "in_ωB97M-V_eV": {"adiabatic ionisation energy": 14.21}, "notes": ["No form of CO⁻ was found that holds its electron and lies less than 1 eV above CO, in ωB97X-D3(BJ) and without zero-point energy."]}], "thresholds": [{"bond dissociation energy at 0 K": "FeH(CO) → FeH + CO", "eV": {"ωB97M-V": 1.12, "PBE0-D3(BJ)": 1.6, "r²SCAN-D4": 1.97, "B2GP-PLYP-D3(BJ)": 1.94, "CCSD(T)": 1.53}, "agreement": "They agree on its sign, and span 0.85 eV (76% of ωB97M-V's).", "of_which_eV": {"zero-point": -0.11, "spin–orbit": -0.04}}, {"dissociative ionisation": "e⁻ + FeH(CO) → FeH⁺ + CO + 2 e⁻", "eV": {"ωB97M-V": 8.74, "PBE0-D3(BJ)": 9.07, "r²SCAN-D4": 9.65, "B2GP-PLYP-D3(BJ)": 9.14, "CCSD(T)": 8.93}, "agreement": "They agree on its sign, and span 0.91 eV (10% of ωB97M-V's).", "of_which_eV": {"zero-point": -0.1, "spin–orbit": 0.0}, "dissociation_energy_of_FeH(CO)⁺_into_these_in_ωB97M-V_eV": 1.09}, {"dissociative ionisation": "e⁻ + FeH(CO) → FeH + CO⁺ + 2 e⁻", "eV": {"ωB97M-V": 15.33, "PBE0-D3(BJ)": 15.57, "r²SCAN-D4": 15.8, "B2GP-PLYP-D3(BJ)": 15.97, "CCSD(T)": 15.53}, "agreement": "They agree on its sign, and span 0.64 eV (4% of ωB97M-V's).", "of_which_eV": {"zero-point": -0.11, "spin–orbit": -0.04}, "dissociation_energy_of_FeH(CO)⁺_into_these_in_ωB97M-V_eV": 7.69}, {"dissociative attachment": "e⁻ + FeH(CO) → FeH⁻ + CO", "eV": {"ωB97M-V": 0.43, "PBE0-D3(BJ)": 0.77, "r²SCAN-D4": 1.05, "B2GP-PLYP-D3(BJ)": 1.08, "CCSD(T)": 0.61}, "agreement": "They agree on its sign, and span 0.65 eV (151% of ωB97M-V's).", "of_which_eV": {"zero-point": -0.14, "spin–orbit": 0.0}, "dissociation_energy_of_FeH(CO)⁻_into_these_in_ωB97M-V_eV": 1.27}, {"ion pair": "e⁻ + FeH(CO) → FeH⁻ + CO⁺ + e⁻", "eV": {"ωB97M-V": 14.64, "PBE0-D3(BJ)": 14.75, "r²SCAN-D4": 14.88, "B2GP-PLYP-D3(BJ)": 15.11, "CCSD(T)": 14.6}, "agreement": "They agree on its sign, and span 0.51 eV (3% of ωB97M-V's).", "of_which_eV": {"zero-point": -0.13, "spin–orbit": 0.0}}]}], "notes": ["In ωB97M-V the lowest dissociative ionisation here is e⁻ + FeH(CO) → FeH⁺ + CO + 2 e⁻, at 8.74 eV. It's the lowest in the other methods too.", "In ωB97M-V the lowest dissociative attachment here is e⁻ + FeH(CO) → FeH⁻ + CO, at 0.43 eV. It's the lowest in the other methods too."]}, "structures": [{"species": "FeH(CO)", "spin": "quartet", "⟨S²⟩_in_ωB97M-V": 3.87, "spins_relaxed": ["doublet", "quartet"], "starts_relaxed": {"by the learned potential": 66, "by DFT": 10}, "in_ωB97X-D3(BJ)": {"parts": [{"part": "Fe", "count": 1, "Hirshfeld_charge_e": 0.27, "Hirshfeld_spin": 3.2}, {"part": "H", "count": 1, "distances_Å": {"Fe–H": 1.626}, "Hirshfeld_charge_e": -0.21, "Hirshfeld_spin": -0.02}, {"part": "CO", "count": 1, "distances_Å": {"Fe–C": 1.844}, "Hirshfeld_charge_e": -0.06, "Hirshfeld_spin": -0.18}], "angles_degrees": {"C–Fe–H": [180]}, "zero_point_energy_eV": 0.361, "harmonic_wavenumbers_cm⁻¹": "245 250 456 517 519 1717 2113", "atoms_Å": "Fe 0.000 0.000 0.000; H -1.141 -1.032 -0.528; C 1.294 1.170 0.599; O 2.093 1.896 0.970"}}, {"species": "FeH(CO)⁺", "spin": "quintet", "⟨S²⟩_in_ωB97M-V": 6.01, "spins_relaxed": ["singlet", "triplet", "quintet"], "starts_relaxed": {"by the learned potential": 26, "by DFT": 7}, "in_ωB97X-D3(BJ)": {"parts": [{"part": "Fe", "count": 1, "Hirshfeld_charge_e": 0.76, "Hirshfeld_spin": 3.84}, {"part": "H", "count": 1, "distances_Å": {"Fe–H": 1.573}, "Hirshfeld_charge_e": -0.06, "Hirshfeld_spin": 0.11}, {"part": "CO", "count": 1, "distances_Å": {"Fe–C": 2.193}, "Hirshfeld_charge_e": 0.3, "Hirshfeld_spin": 0.05}], "angles_degrees": {"C–Fe–H": [141]}, "zero_point_energy_eV": 0.329, "harmonic_wavenumbers_cm⁻¹": "182 250 256 326 1937 2356", "atoms_Å": "Fe 0.000 0.000 0.000; H -0.783 -0.788 -1.114; C 1.623 1.453 0.251; O 2.454 2.192 0.302"}}, {"species": "FeH(CO)⁻", "spin": "triplet", "⟨S²⟩_in_ωB97M-V": 2.57, "spins_relaxed": ["singlet", "triplet", "quintet"], "starts_relaxed": {"by the learned potential": 41, "by DFT": 10}, "in_ωB97X-D3(BJ)": {"parts": [{"part": "Fe", "count": 1, "Hirshfeld_charge_e": -0.24, "Hirshfeld_spin": 2.62}, {"part": "H", "count": 1, "distances_Å": {"Fe–H": 1.661}, "Hirshfeld_charge_e": -0.27, "Hirshfeld_spin": -0.01}, {"part": "CO", "count": 1, "distances_Å": {"Fe–C": 1.737}, "Hirshfeld_charge_e": -0.49, "Hirshfeld_spin": -0.61}], "angles_degrees": {"C–Fe–H": [180]}, "zero_point_energy_eV": 0.349, "harmonic_wavenumbers_cm⁻¹": "262 266 554 583 583 1502 1876", "atoms_Å": "Fe 0.000 0.000 0.000; H -1.153 -1.084 -0.505; C 1.204 1.133 0.530; O 2.025 1.906 0.894"}}], "notes_on_the_results": {"doubts": ["ωB97M-V is 0.41 eV from CCSD(T) for FeH(CO) → FeH + CO (and over 0.35 eV for 1 more threshold), so the main value is unsure.", "CCSD(T) is unsure, since its triples move it by 0.63 eV for e⁻ + FeH(CO) → FeH⁺ + CO + 2 e⁻.", "In the reference determinant of B2GP-PLYP-D3(BJ), FeH(CO) is a mixture of spins (⟨S²⟩ is 4.07, against 3.75 for a pure quartet), which makes B2GP-PLYP-D3(BJ) less sure.", "In ωB97M-V, FeH(CO)⁻ is a mixture of spins (⟨S²⟩ is 2.57, against 2.00 for a pure triplet), and no energy is corrected for that.", "The methods disagree on the spin of Fe(CO): the triplet is lower in ωB97M-V, by up to 0.18 eV. The relaxed Fe(CO) is taken as the quintet in every method.", "The methods disagree on the spin of Fe(CO): in CCSD(T) the triplet, at the anion's structure, is 0.06 eV below the relaxed quintet that is given, in electronic energy.", "In ωB97M-V, Fe(CO)⁻ is a mixture of spins (⟨S²⟩ is 4.17, against 3.75 for a pure quartet), and no energy is corrected for that.", "In the reference determinant of CCSD(T), FeH is a mixture of spins (⟨S²⟩ is 4.38, against 3.75 for a pure quartet), which makes CCSD(T) and B2GP-PLYP-D3(BJ) less sure.", "In ωB97M-V, FeH(CO)⁻ at the neutral's structure is a mixture of spins (⟨S²⟩ is 2.70, against 2.00 for a pure triplet), and no energy is corrected for that.", "In the reference determinant of B2GP-PLYP-D3(BJ), FeH(CO) at the anion's structure is a mixture of spins (⟨S²⟩ is 4.14, against 3.75 for a pure quartet), which makes B2GP-PLYP-D3(BJ) less sure."]}, "run_times": ["search over shapes, conformers and spins, with the learned potential OrbMol-v2, 3 runs (2 to 4 atoms): 11 to 21 s each on 4 vCPUs (AMD EPYC).", "ωB97X-D3(BJ) relaxations of a neutral species, with its vibrations, and its single points in four functionals and with spin–orbit coupling, and its ions at that structure, its Hartree–Fock orbitals and its dipole in small fields, in PySCF, 5 runs (1 to 4 atoms): 6 to 731 s each on 4 vCPUs (AMD EPYC).", "CCSD(T) in a quadruple-zeta basis, in PySCF, 9 runs (3 to 4 atoms): 145 to 421 s each on 8 vCPUs (AMD EPYC).", "search over the ions' shapes, conformers and spins, with the learned potential OrbMol-v2, 2 runs (3 to 4 atoms): 19 to 28 s each on 4 vCPUs (AMD EPYC).", "ωB97X-D3(BJ) relaxations of a cation, with its vibrations, and its single points in four functionals and with spin–orbit coupling, in PySCF, 5 runs (1 to 4 atoms): 4 to 203 s each on 4 vCPUs (AMD EPYC, Intel Xeon).", "ωB97X-D3(BJ) relaxations of an anion, with its vibrations, and its single points in four functionals and with spin–orbit coupling, in PySCF, 4 runs (1 to 4 atoms): 4 to 541 s each on 4 vCPUs (AMD EPYC).", "CCSD(T) in a quadruple-zeta basis, in PySCF, 8 runs (1 to 2 atoms): 4 to 58 s each on 4 vCPUs (AMD EPYC).", "ωB97X-D3(BJ) relaxations of an anion, in PySCF (2 atoms): 14 s on 4 vCPUs (AMD EPYC)."]}